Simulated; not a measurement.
{"formula": "WSe2", "space_group": "P6_3/mmc", "property": "core-level binding energy in X-ray photoemission", "of": {"line": "Se 3d5/2"}, "method": {"name": "HSE06 without the valence electrons' spin–orbit coupling, with a core electron taken out of one atom in a supercell of 54 atoms, and the valence electrons relaxed (ΔSCF)", "program": "dft", "known_error": "In our tests without moments, this calculation in HSE06 put 15 measured lines of elements past Ti too low by 0.4 to 2.8 eV, so only differences between one element's crystals should be set against measurements."}, "notes": ["The hole leaves the supercell charged. The DFT code adds 0.14 eV for its periodic images, with the electrons' permittivity of 6.3 to 14.4 that it gives in r²SCAN.", "Counted from the valence band's top, an energy tells as much of that top as of the atom's charge, and a spectrum that is counted from the Fermi level would lie higher.", "The energies are the calculation's own, with no measured line to set their scale. In the supercell, the DFT code's search for a lower state of the electrons was off. Satellites, vibrations and surfaces are left out.", "The remaining notes are on the crystal's structure and ground state.", "The gap in r²SCAN+rVV10 is typically 20 to 30% too narrow, by our tests."], "values": {"binding_energy_from_the_valence_band_top_eV": 53.52, "counted_from": "the valence band's top"}, "structure": {"cell": {"a": 3.3, "c": 13.149}, "sites": [["W", "2c", "1/3", "2/3", 0.25], ["Se", "4f", "1/3", "2/3", 0.6233]], "relaxed_in": "r²SCAN+rVV10", "starting_structure": "a measured one from the Crystallography Open Database"}, "ground_state": {"method": "r²SCAN+rVV10", "program": "dft", "energy_above_hull_meV_per_atom": 0, "magnetic_order": "none"}, "notes_on_the_results": {"notes": ["The same calculation in plain r²SCAN gives 54.65 eV. Part of that difference is the core's own, and alike in all of the element's crystals."]}, "run_times": {"this_property": ["HSE06 single point (6 atoms, 162 k-points): 14 s on 16 vCPUs (AMD EPYC).", "r²SCAN DFPT permittivity and Born charges with their ground state (6 atoms, 363 k-points, 363-point k-mesh for the density and further k-points of its own for the field's response): 12 s on 16 vCPUs (AMD EPYC).", "pydefect, image-charge correction: 1 s on 4 vCPUs (AMD EPYC).", "HSE06 ΔSCF core-level binding energy from a ground state and a spin-polarised core-hole run (54 atoms, 18 k-points): 55 min on 32 vCPUs (Intel Xeon).", "r²SCAN+rVV10 single point (6 atoms, 162 k-points): 4 s on 4 vCPUs (AMD EPYC).", "r²SCAN single point (6 atoms, 162 k-points): 4 s on 4 vCPUs (AMD EPYC).", "r²SCAN ΔSCF core-level binding energy from a ground state and a spin-polarised core-hole run (54 atoms, 18 k-points): 3.1 min on 16 vCPUs (AMD EPYC).", "Together these used 30 vCPU-hours."]}}